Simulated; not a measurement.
{"material": "P4/mmm TiAlN₂(001) [rock salt (100)] on P6/mmm HfB₂(10-11)", "family": "joints between two conductors", "design": {"substrate": "HfB2", "film": "TiAlN2", "fit": 1}, "method": "One abrupt interface between two stoichiometric slabs in vacuum, at 0 K, with the film strained to the substrate. Indices are on the axes of each space group's standard setting. Each crystal was relaxed beforehand in r²SCAN+rVV10 in VASP. The learned potential PET-MAD ranked its faces and endings, and with D3 chose the arrangement, and but for magnetic metals and some other magnets set the film's thinning and inner displacements and each slab's far face, which DFT holds as they are. r²SCAN+rVV10 in our DFT code (PAW, 480 eV, dipole correction) relaxed up to 6 Å on each side of the interface, and the same atoms of each slab alone, for up to three pairs of endings. The values are those of the pair with the highest work of separation less the cost of its two cuts, which is the potential's less what the bare slabs gain in DFT.", "check_against_measurements": {"summary": "The works were compared with published values for 30 pairs. The 6 pairs of solid elements, whose values rest on estimated surface energies, were 0.27 J/m² off (root mean square), but the 24 of a metal on a carbide, nitride or boride, mostly measured as liquid drops and then raised by 28% (the median by which the solid metals' calculated surface energies exceed their liquids' measured surface tensions), were 1.3 J/m² too high on average, and their differences hardly beat predicting none (1.15 against 1.26 J/m²). The work functions of 41 faces, nearly all of elements, were 0.31 eV off, and 0.11 eV too low on average. Works between other compounds, and the distance, are unchecked. About a fifth of the library was added after this comparison: most of its magnets, ordered alloys and semimetals, every crystal of over 24 atoms, and those with Pr, Nd or a noble gas.", "properties": {"work of separation": {"bar": "missed, with an error in a change of 1.18 J/m², against a bar of 0.45 and 1.44 for predicting no change", "least_change_taken_as_resolved": "1.45 J/m²"}, "contact potential": {"bar": "missed, with an error in a change of 0.41 eV, against a bar of 0.30 and 0.82 for predicting no change", "least_change_taken_as_resolved": "0.45 eV"}}}, "warnings": ["Under this face, TiAlN₂'s ordered cell has planes with unlike shares of Al and Ti, where a random alloy's are alike. So its bare levels and the values belong to this ordering and ending, and needn't be the alloy's.", "TiAlN₂ is a small ordered cell, which stands for a crystal whose mixed atoms are usually disordered.", "Nothing tests how far the two crystals would react in time, or whether this interface could be grown. Other faces, endings or oxygen contents can give very different values."], "substrate": {"formula": "HfB2", "space_group": "P6/mmm", "lattice_lengths_A": [3.133, 3.133, 3.475], "face": "(10-11)", "cells_in_the_ending": 1, "outer_planes_before_relaxing": "B, Hf at 0.4 Å, B at 0.7 Å, B at 2.1 Å", "on_the_relaxed_bare_face": "each element's outermost atom lies at a depth of 0.0 Å for B and 0.2 Å for Hf", "bare_work_function_eV": 4.37}, "film": {"formula": "TiAlN2", "space_group": "P4/mmm", "lattice_lengths_A": [2.923, 2.923, 4.207], "face": "(001)", "cells_in_the_ending": 1, "outer_planes_before_relaxing": "TiN, AlN at 2.1 Å", "on_the_relaxed_bare_face": "each element's outermost atom lies at a depth of 0.0 Å for N, 0.1 Å for Ti and 2.1 Å for Al", "note": "The lattice lengths are the unstrained crystal's, and the bare levels the strained film's.", "bare_work_function_eV": 1.63}, "fit": "5 cells of TiAlN₂(001) on 3 of HfB₂(10-11), with [2-10] along [1-10-1], in 41.4 Å² and 114 atoms; the film is strained by +1.7% and −4.6% in the plane and +1.4% along its normal", "values": {"work_of_separation_J_per_m2": 3.33, "shortest_distance_across_A": 2.2, "contact_potential_eV": -2.74}, "standard_errors": {}, "definitions": {"work_of_separation_J_per_m2": "The energy to part the interface into two relaxed slabs, with the film still strained.", "shortest_distance_across_A": "The shortest distance between an atom of the substrate and one of the film.", "contact_potential_eV": "The film's work function less the substrate's, on the bare faces that join."}, "search": ["the learned potential PET-MAD, with D3's dispersion, relaxed 32 placings of 2 pairs of endings, and has a work of separation of 3.23 J/m² for this one", "HfB₂ ends, before relaxing and in one cell of its face, in B, Hf at 0.4 Å, B at 0.7 Å, B at 2.1 Å", "TiAlN₂ ends, before relaxing and in one cell of its face, in TiN, AlN at 2.1 Å", "TiAlN₂'s indices are on its ordered cell's axes, and its (001) is the (100) face of its parent rock salt"], "other_endings": ["in the same DFT with TiAlN₂ ending in AlN, TiN at 2.1 Å, which ranks 0.93 J/m² behind: contact potential −1.90 eV and work of separation 2.41 J/m², with a bare work function of 2.47 eV for TiAlN₂ and Al–B nearest across (its joined cell's furthest atom, of Al, moved 0.38 Å)"], "bonding": "shortest distance across 2.20 Å (Ti–B, the film's atom first); contacts within 1.17 times their covalent radii and 0.7 Å of both atoms' shortest: Ti–B 16.9 per nm² at 2.20–2.84 Å, N–Hf 7.2 per nm² at 2.42–2.69 Å, Ti–Hf 12.1 per nm² at 2.83–3.11 Å", "structure": {"cell_A": [[-4.699, -4.409, 0.0], [4.699, -4.409, 0.0], [0.0, 0.0, 38.4]], "symbols": "B Hf B B Hf B B Hf B B Hf B B Hf B B Hf B B Hf B B Hf B B Hf B B Hf B B Hf B B Hf B B Hf B B Hf B B Hf B B Hf B B Hf B B Hf B Al N Ti N Al N Ti N Al N Ti N Al N Ti N Al N Ti N Al N Ti N Al N Ti N Al N Ti N Al N Ti N Al N Ti N Al N Ti N Al N Ti N Al N Ti N Al N Ti N Al N Ti N", "substrate_atoms": 54, "positions_from_the_learned_potential_A": [[-1.56, -2.13, 7.19], [0.0, -3.98, 7.45], [0.0, -1.51, 7.67], [0.0, -0.36, 9.2], [-1.57, -2.28, 9.58], [-0.0, -4.2, 9.88], [0.0, -3.08, 11.33], [-0.0, -0.59, 11.69], [-1.57, -2.53, 12.03], [3.13, -5.82, 13.46], [0.0, -3.34, 13.81], [0.0, -0.86, 14.17], [-1.56, -4.16, 15.6], [-1.56, -1.67, 15.92], [0.0, -3.6, 16.3], [0.01, -2.48, 17.77], [-1.55, -4.37, 18.12], [-1.56, -1.87, 18.28], [1.57, -2.13, 7.19], [3.13, -3.98, 7.45], [-1.56, -5.92, 7.67], [-1.57, -4.77, 9.2], [1.57, -2.28, 9.58], [3.13, -4.2, 9.88], [3.13, -3.08, 11.33], [-1.57, -5.0, 11.69], [1.57, -2.53, 12.03], [-3.13, -5.82, 13.46], [3.13, -3.34, 13.81], [-1.57, -5.27, 14.17], [1.57, -4.16, 15.59], [1.56, -1.67, 15.94], [3.13, -3.6, 16.3], [-1.59, -6.89, 17.78], [1.57, -4.44, 18.07], [1.53, -1.86, 18.39], [0.0, -6.54, 7.19], [-3.13, -3.98, 7.45], [1.57, -5.92, 7.67], [1.57, -4.77, 9.2], [-0.0, -6.69, 9.58], [-3.13, -4.2, 9.88], [-3.13, -3.08, 11.33], [1.57, -5.0, 11.69], [0.0, -6.93, 12.03], [-0.0, -5.82, 13.46], [-3.13, -3.35, 13.81], [1.57, -5.27, 14.16], [-0.0, -8.56, 15.6], [-0.01, -6.08, 15.91], [-3.12, -3.6, 16.29], [1.59, -6.87, 17.71], [0.03, -8.72, 18.06], [-0.0, -6.25, 18.22], [-1.47, -4.25, 31.13], [-2.41, -2.49, 31.21], [-2.41, -2.49, 29.03], [-1.47, -4.25, 29.03], [-1.47, -4.25, 26.92], [-2.41, -2.49, 26.92], [-2.42, -2.49, 24.8], [-1.47, -4.25, 24.86], [-1.46, -4.23, 22.61], [-2.43, -2.49, 22.71], [-2.49, -2.47, 20.27], [-1.48, -4.24, 20.51], [0.41, -7.78, 31.13], [-0.53, -6.01, 31.21], [-0.53, -6.02, 29.03], [0.41, -7.78, 29.03], [0.41, -7.78, 26.92], [-0.53, -6.01, 26.92], [-0.52, -6.01, 24.8], [0.41, -7.78, 24.85], [0.45, -7.76, 22.66], [-0.5, -6.0, 22.72], [-0.53, -6.05, 20.43], [0.39, -7.83, 20.64], [-0.53, -1.6, 31.13], [3.23, -4.25, 31.21], [3.23, -4.25, 29.03], [-0.53, -1.61, 29.03], [-0.53, -1.61, 26.92], [3.23, -4.25, 26.92], [3.23, -4.25, 24.81], [-0.53, -1.61, 24.83], [-0.55, -1.63, 22.72], [3.22, -4.26, 22.76], [3.21, -4.28, 20.7], [-0.56, -1.6, 20.83], [1.35, -5.13, 31.13], [0.41, -3.37, 31.21], [0.41, -3.37, 29.03], [1.35, -5.13, 29.03], [1.35, -5.13, 26.92], [0.41, -3.37, 26.92], [0.4, -3.38, 24.81], [1.35, -5.13, 24.85], [1.32, -5.14, 22.63], [0.38, -3.39, 22.73], [0.38, -3.25, 20.42], [1.33, -5.08, 20.61], [2.29, -2.48, 31.13], [-3.35, -5.13, 31.21], [-3.35, -5.13, 29.03], [2.29, -2.49, 29.03], [2.29, -2.49, 26.92], [-3.35, -5.13, 26.92], [-3.34, -5.12, 24.81], [2.29, -2.49, 24.83], [2.29, -2.48, 22.75], [-3.32, -5.11, 22.75], [-3.31, -5.17, 20.61], [2.33, -2.49, 20.86]], "relaxed_positions_A": [[-1.56, -2.13, 7.19], [0.0, -3.98, 7.45], [0.0, -1.51, 7.67], [0.0, -0.36, 9.2], [-1.57, -2.28, 9.58], [-0.0, -4.2, 9.88], [0.0, -3.08, 11.33], [0.0, -0.59, 11.69], [-1.57, -2.53, 12.03], [3.13, -5.82, 13.46], [0.0, -3.34, 13.82], [0.0, -0.85, 14.17], [-1.56, -4.15, 15.61], [-1.56, -1.65, 15.95], [0.0, -3.58, 16.32], [0.01, -2.46, 17.8], [-1.56, -4.36, 18.14], [-1.55, -1.86, 18.33], [1.57, -2.13, 7.19], [3.13, -3.98, 7.45], [-1.56, -5.92, 7.67], [-1.57, -4.77, 9.2], [1.57, -2.28, 9.58], [3.13, -4.2, 9.88], [3.13, -3.08, 11.33], [-1.57, -5.0, 11.69], [1.57, -2.53, 12.03], [-3.13, -5.82, 13.46], [3.13, -3.34, 13.82], [-1.57, -5.26, 14.17], [1.57, -4.14, 15.61], [1.56, -1.66, 15.97], [3.13, -3.58, 16.32], [-1.58, -6.86, 17.84], [1.58, -4.43, 18.08], [1.52, -1.86, 18.44], [0.0, -6.54, 7.19], [-3.13, -3.98, 7.45], [1.57, -5.92, 7.67], [1.57, -4.77, 9.2], [-0.0, -6.69, 9.58], [-3.13, -4.2, 9.88], [-3.13, -3.08, 11.33], [1.57, -5.0, 11.69], [0.0, -6.93, 12.03], [0.0, -5.82, 13.46], [-3.13, -3.34, 13.82], [1.57, -5.26, 14.17], [-0.0, -8.56, 15.62], [-0.0, -6.06, 15.95], [-3.12, -3.59, 16.31], [1.59, -6.86, 17.75], [0.02, -8.7, 18.11], [0.01, -6.25, 18.28], [-1.52, -4.25, 31.26], [-2.46, -2.49, 31.34], [-2.46, -2.49, 29.16], [-1.52, -4.26, 29.16], [-1.52, -4.26, 27.05], [-2.46, -2.49, 27.05], [-2.47, -2.5, 24.91], [-1.52, -4.25, 24.99], [-1.49, -4.23, 22.63], [-2.5, -2.5, 22.8], [-2.56, -2.47, 20.25], [-1.52, -4.23, 20.55], [0.36, -7.78, 31.26], [-0.58, -6.02, 31.34], [-0.58, -6.02, 29.16], [0.36, -7.78, 29.16], [0.36, -7.78, 27.05], [-0.58, -6.02, 27.05], [-0.56, -6.01, 24.91], [0.35, -7.78, 24.96], [0.39, -7.77, 22.72], [-0.55, -6.01, 22.8], [-0.6, -6.06, 20.38], [0.32, -7.85, 20.64], [-0.58, -1.61, 31.26], [3.17, -4.25, 31.34], [3.18, -4.26, 29.16], [-0.58, -1.61, 29.16], [-0.58, -1.61, 27.05], [3.18, -4.26, 27.05], [3.17, -4.26, 24.92], [-0.58, -1.61, 24.94], [-0.61, -1.65, 22.8], [3.18, -4.26, 22.85], [3.15, -4.29, 20.71], [-0.59, -1.61, 20.94], [1.3, -5.14, 31.26], [0.35, -3.37, 31.34], [0.36, -3.37, 29.16], [1.3, -5.14, 29.16], [1.3, -5.14, 27.05], [0.36, -3.37, 27.05], [0.34, -3.39, 24.92], [1.3, -5.14, 24.98], [1.26, -5.14, 22.67], [0.34, -3.4, 22.85], [0.34, -3.21, 20.32], [1.27, -5.06, 20.66], [2.24, -2.49, 31.26], [-3.4, -5.14, 31.34], [-3.4, -5.14, 29.16], [2.24, -2.49, 29.16], [2.24, -2.49, 27.05], [-3.4, -5.14, 27.05], [-3.38, -5.12, 24.91], [2.24, -2.49, 24.94], [2.24, -2.49, 22.82], [-3.36, -5.1, 22.83], [-3.35, -5.17, 20.64], [2.27, -2.51, 20.94]], "largest_force_eV_per_A": 0.057}, "run_times": ["structure search with the learned potential PET-MAD and D3 (114 atoms): 183 s on 16 vCPUs (AMD EPYC).", "r²SCAN+rVV10 relaxation of a slab in our DFT code, 5 runs (54 to 114 atoms): 77 to 501 s each on 16 vCPUs (AMD EPYC, Intel Xeon).", "r²SCAN+rVV10 single point of a slab in our DFT code, 5 runs (54 to 114 atoms): 34 to 347 s each on 16 vCPUs (AMD EPYC, Intel Xeon)."]}